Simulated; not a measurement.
{"formula": "Ra2In2O5", "space_group": "Ima2", "property": "point defect", "of": {"defect": "F on O's site", "site": ["O", "8c", 0.0064, 0.7459, 0.2497]}, "method": {"name": "r²SCAN supercell at one k-point, searched from several starting structures in PBEsol, corrected for its size, and set against HSE06's band edges", "program": "VASP 6.6.1, with our DFT code for the band edges and the permittivity, and pydefect 0.10.1 for the correction", "known_error": "Twenty donors' levels were 0.15 eV from measured ones on average, but the seven deeper than 0.1 eV were 0.4 off and the worst 1.4; formation energies were 0.5 eV off for Schottky and Frenkel pairs, nearly all in halides, and a like calculation of neutral oxygen vacancies was 0.8 eV off."}, "notes": ["Charges from +1 to −1 were calculated, in a supercell of 72 atoms whose images lie 9.5 Å apart. There, at one mean-value k-point, away from Γ, VASP relaxed twelve defect structures with PBEsol, and then, with r²SCAN, the best at each charge that the defect held. A relaxation stops, often at its first step in the second functional, once it is predicted to gain under 4 meV more in the first or 8 meV in the second, and that gain is counted. One that runs out of steps may have up to 50 meV left. The size correction (after Kumagai and Oba) uses a static permittivity of 13.5 to 16.4 by axis. Of three sites it is on the one that is lowest at a charge of +1, by 0.19 and 0.61 eV in PBEsol. Its other charges were started only there, and on another site its levels may differ.", "Only the nearest neighbours are listed, so longer bonds may be left out.", "The remaining notes are on the crystal's structure and ground state.", "Nearly all the compounds of Ra from which the hull is built are copies of like elements' compounds, so a missing competing phase is likelier than usual.", "The gap of an oxide of Zn, Cd, In or tetravalent Sn in r²SCAN is often half the real one."], "caution": "Some of these results are doubtful; see the notes after them.", "values": {"host_band_gap_eV": 1.89, "stable_charges": [1, 0], "transition_levels": [{"charges": "+1/0", "above_valence_band_eV": 1.87, "below_conduction_band_eV": 0.01, "kind": "shallow donor"}], "formation_energy_with_fermi_level_at_valence_band_top_eV": {"+1": -1.36, "0": 0.51}, "formation_energy_with_fermi_level_in_mid_gap_eV": -0.42, "growth_for_these_energies": {"favours_the_defect": "most", "chemical_potentials_from_elements_at_0_K_eV": {"F": -5.23, "O": -3.13}, "in_equilibrium_with": ["the phases into which the crystal would decompose, in its place", "solid Ra₃In₄O₉ (structure by analogy)", "solid Ra₃In₂O₆ (structure by analogy)", "solid RaIn₄ (structure by analogy)", "solid Ra₂InO₃F (structure by analogy)"]}}, "structure": {"cell": {"a": 16.945, "b": 6.203, "c": 6.092}, "sites": [["Ra", "8c", 0.1112, 0.0101, 0], ["In", "4a", 0, 0, 0.4961], ["In", "4b", 0.25, 0.5599, 0.0163], ["O", "4b", 0.25, 0.6521, 0.3433], ["O", "8c", 0.0064, 0.7459, 0.2497], ["O", "8c", 0.1366, 0.0491, 0.4784]], "relaxed_in": "r²SCAN", "starting_structure": "a guess, made by putting other elements into another crystal's structure, with its cell estimated from like compounds, by learned potentials and a fit to DFT's volumes"}, "ground_state": {"method": "r²SCAN", "program": "our DFT code", "energy_above_hull_meV_per_atom": 10, "magnetic_order": "none"}, "notes_on_the_results": {"notes": ["Aligned by the mean electrostatic potential, HSE06's valence-band top lies 0.56 eV below r²SCAN's, and its conduction-band bottom 0.17 eV above r²SCAN's, whose gap is 1.15 eV with the supercell's settings. These values leave out spin–orbit coupling, which hardly changes the ground state's gap. Unless it is said below, a deep level stays put while those edges move, so its depth changes by that edge's shift.", "The level (+1/0) is shallow: no deeper state of its electron was found by a search that began in PBEsol, and a hydrogen-like model with a calculated band mass of 0.23 free-electron masses binds it by roughly 0.015 eV.", "At a charge of +1, it has 2 In at 2.32 Å and 4 Ra at 2.88 to 2.98 Å, where O had 2 In at 2.18 Å and 4 Ra at 2.83 to 2.93 Å.", "These energies put the crystal 10 meV per atom above its competing phases of other formulas, which is within the functional's error, so it is taken as level with them, which narrows the chemical potentials' range or fixes them.", "At a charge of −1 the extra electrons spread widely from each of the search's usual starting structures that settled in PBEsol, whose conduction band lies too low. So four distorted starting structures were relaxed again at a k-point where that band lies 0.80 eV higher. None gave a settled structure with those electrons localised in the gap. A DX centre isn't ruled out.", "F₂ and O₂ are taken as no richer than at 1000 K and 1 bar, and all else is at 0 K. With the Fermi level less than 1.36 eV above the valence-band top its energy is below zero, so it would form until it had pushed the Fermi level back."]}, "run_times": {"this_property": ["Our DFT code, r²SCAN single point (18 atoms, 32 k-points): 44 s on 4 vCPUs (Intel Xeon).", "Our DFT code, HSE06 single point with band energies (18 atoms, 32 k-points, bands at 1 k-point): 2.8 min on 32 vCPUs (Intel Xeon).", "Our DFT code, r²SCAN single point with band energies (18 atoms, 64 k-points, bands at 4 k-points): 84 s on 4 vCPUs (Intel Xeon).", "Our DFT code, r²SCAN DFPT Γ-point phonons, permittivity and Born charges with their ground state (18 atoms, 75 k-points, 192-point k-mesh for the field's response in a reduced basis): 44 min on 16 vCPUs (Intel Xeon).", "pydefect, finite-size charge corrections, 11 runs: 2 to 4 s each on 4 vCPUs (AMD EPYC), summing to 32 s.", "Its runs, timed or not, include those on the perfect crystal, and any on an element, but not those behind its hull of competing phases."]}}